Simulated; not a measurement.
{"formula": "Sr6TiO8", "space_group": "Fm-3m", "property": "point defect", "of": {"defect": "Al on Ti's site"}, "method": {"name": "r²SCAN supercell at one k-point, searched from several starting structures in PBEsol, relaxed in VASP, given its energies by single points in our DFT code, corrected for its size, and set against HSE06's band edges", "program": "VASP 6.6.1 for the supercells' structures, with our DFT code for their energies, our DFT code for the band edges and the permittivity, and pydefect 0.10.1 for the correction", "known_error": "Twenty-four acceptors' levels were 0.26 eV from measured ones on average, and mostly too deep, and localised holes were up to 0.8 eV too deep; formation energies were 0.5 eV off for Schottky and Frenkel pairs, nearly all in halides, and a like calculation of neutral oxygen vacancies was 0.8 eV off. All those tests but the oxygen vacancies' had VASP's energies for the supercells, and not our DFT code's. The cells weren't relaxed again in our DFT code, which would usually change the energies only slightly. A capture's relaxation and emission peak are more sensitive to that."}, "notes": ["Each charge's spin was chosen at a k-point that splits degenerate levels, and in PBEsol unless another came close there, so a higher one may be the true one. Only the nearest neighbours are listed, so longer bonds may be left out. In such a compound of Ti, HSE06's gap may be too wide as well as too narrow, and the levels' depths err with it. The edges' error also passes into the formation energies of charged states, and of those with a shallow or localised carrier.", "The remaining notes are on the crystal's structure and ground state.", "In a wide-gap oxide of Ti, V, Nb, Ta, Mo or W, the gap in r²SCAN is typically 0 to 15% below the measured edge of absorption, by our tests."], "caution": "Some of these results are doubtful; see the notes after them.", "values": {"host_band_gap_eV": 4.75, "stable_charges": [0, -1], "further_charges_may_be_stable": true, "transition_levels": [{"charges": "0/-1", "above_valence_band_eV": 1.33, "below_conduction_band_eV": 3.42, "kind": "hole localised at the defect"}], "formation_energy_with_fermi_level_at_valence_band_top_eV": {"0": 1.76, "-1": 3.09}, "formation_energy_with_fermi_level_in_mid_gap_eV": 0.72, "growth_for_these_energies": {"favours_the_defect": "most", "chemical_potentials_from_elements_at_0_K_eV": {"Al": -7.09, "Ti": -9.32}, "in_equilibrium_with": ["the phases into which the crystal would decompose, in its place", "O₂ gas at 1000 K and 1 bar", "solid SrO from the Materials Project", "solid Sr₂TiO₄ from the Materials Project", "solid Sr₁₀Al₆O₁₉ from the Materials Project"]}, "unpaired_electrons": {"0": 1, "-1": 0}, "capture_of_a_carrier": {"charge_before": 0, "captures": "electron", "zero_phonon_line_eV": 3.42, "relaxation_energy_eV": 1.21, "mean_phonon_energy_meV": 50, "huang_rhys_factor": 24.0, "classical_barrier_to_nonradiative_capture_eV": 1.01, "emission_peak_if_radiative_eV": 2.21, "emission_width_at_300_K_eV": 0.67}}, "structure": {"cell": {"a": 10.024}, "sites": [["Sr", "24d", 0, 0.25, 0.25], ["Ti", "4a", 0, 0, 0], ["O", "8c", 0.25, 0.25, 0.25], ["O", "24e", 0.203, 0, 0]], "relaxed_in": "r²SCAN", "starting_structure": "a guess, made by putting other elements into a structure that a learned potential had relaxed, and scaling its cell"}, "ground_state": {"method": "r²SCAN", "program": "our DFT code", "energy_above_hull_meV_per_atom": 74, "magnetic_order": "none"}, "notes_on_the_results": {"notes": ["Charges from +3 to −1 were calculated, in a supercell of 60 atoms whose images lie 10.0 Å apart. There, at one mean-value k-point, away from Γ, VASP relaxed 16 defect structures with PBEsol, and then, with r²SCAN, the best at each charge that the defect held. A relaxation stops, often at its first step in the second functional, once it is predicted to gain under 4 meV more in the first or 8 meV in the second, and that gain is counted. One that runs out of steps may have up to 50 meV left. The size correction (after Kumagai and Oba) uses a static permittivity of 21.", "Aligned by the mean electrostatic potential, HSE06's valence-band top lies 0.73 eV below r²SCAN's, and its conduction-band bottom 0.30 eV above r²SCAN's, whose gap is 3.71 eV with the supercell's settings. Unless it is said below, a deep level stays put while those edges move, so its depth changes by that edge's shift.", "The formation energies and levels are from single points in our DFT code with r²SCAN, at the same k-point, on the structures that VASP relaxed: the perfect cell's and the defect's at charges of +3, +2, +1, 0 and −1, and also as the trapped hole distorts it. The elements' energies are our DFT code's too, as the chemical potentials are. The structures, the spins, the orbitals that decide which states count and the relaxation that follows a capture are VASP's. So are r²SCAN's own gap and band edges above, and the energy by which the perfect crystal traps a carrier, which therefore compares only roughly with the energies here.", "At the level (0/−1) the hole is localised on a pair of O that were 2.91 Å apart. Its energy is taken from the orbital that it empties, in the distorted cell with that orbital filled, since r²SCAN would spread it out, and moves with the valence-band top from r²SCAN to HSE06.", "At a charge of −1, it has 6 O at 2.03 to 2.10 Å, where Ti had 6 O at 2.04 Å. At a charge of +1, with two unpaired electrons and 86% of the atoms' spin on four O, it has 6 O at 1.93 to 2.05 Å, where Ti had 6 O at 2.04 Å. At a charge of 0 the defect has the localised hole. It is shared by two O, which close from 2.91 to 2.49 Å and hold 45% and 43% of its orbital.", "These energies put the crystal 74 meV per atom above its competing phases of other formulas, so it is taken as level with them, which narrows the chemical potentials' range or fixes them.", "At a charge of 0 the defect can capture an electron from the conduction-band bottom, which frees 3.42 eV. The atoms then move, by 2.7 amu^½ Å in mass-weighted distance, and give 1.21 eV to phonons, so the emission peaks at 2.21 eV. Of that relaxation, 0.42 eV is the correction for the cell's size, mostly for the ions' polarisation beyond it. The motion and its forces are only those within the cell. By the forces that set off that motion, the phonons' mean energy is 50 meV, and so the Huang–Rhys factor is 24. That makes the band 0.58 eV wide at half its height in the cold, and 0.67 eV at 300 K. The two states' parabolas cross 1.0 eV up, which is the classical barrier to capture without light. Any error in HSE06's gap passes into these energies. Stiff modes rule the phonons' mean energy, so the Huang–Rhys factor is a lower bound. The electron is taken from its band's edge, though by this method it first traps itself in this crystal, by 0.81 eV, which would lower the zero-phonon line by as much. In our tests in GaN, this method's emission peaks were 0.15 to 0.9 eV too low.", "The spin isn't settled, since with no unpaired electrons the charge of +1 lies only about 0.04 eV higher than with two.", "These further numbers aren't settled. A state at a charge of +2 isn't counted, since this method can't put a further, loosely held hole on the same footing as the trapped first one. If it is counted, then by r²SCAN's own states, at +3, +2, +1, 0 and −1, without the trapped one, (+2/+1) lies 0.65 eV above the valence-band top.", "At a charge of +1, but for the move of the valence-band top to HSE06's, holes are bound hardly more deeply than in the perfect crystal, if at all, and may lie on the host. So that charge isn't counted. By this method a hole also traps itself in the perfect crystal, by 0.67 eV, so no more than the rest of its depth binds it to the defect. Whether a charge more positive than 0 is stable isn't known, since that turns on an energy that this method can't give.", "These numbers aren't settled, and are only for information. With the Fermi level at the valence-band top, the formation energy came out at 1.22 eV at a charge of +1. Counted from the valence-band top, the runs put the level (+1/0) at 0.54 eV.", "O₂ is taken as no richer than at 1000 K and 1 bar, and all else is at 0 K. With the Fermi level less than 1.66 eV below the conduction-band bottom its energy is below zero, so it would form until it had pushed the Fermi level back. No growth is in equilibrium with so unstable a crystal. Its own atoms' chemical potentials are on average 0.07 eV higher than those that are used, and one element's may be many times that, which would shift the formation energies, but not the levels."]}, "run_times": {"this_property": ["Our DFT code, r²SCAN single point (15 atoms, 4×4×4 k-mesh): 6 s on 4 vCPUs (AMD EPYC).", "Our DFT code, HSE06 single point with band energies (15 atoms, 3×3×3 k-mesh, bands at 1 k-point): 20 s on 16 vCPUs (AMD EPYC).", "Our DFT code, r²SCAN single point with band energies (15 atoms, 4×4×4 k-mesh, bands at 4 k-points): 7 s on 4 vCPUs (AMD EPYC).", "Our DFT code, r²SCAN DFPT Γ-point phonons, permittivity and Born charges with their ground state (15 atoms, 4×4×4 k-mesh, further k-points of its own for the field's response): 46 s on 16 vCPUs (AMD EPYC).", "pydefect, finite-size charge corrections, 24 runs: 2 to 4 s each on 4 vCPUs (AMD EPYC), summing to 64 s.", "Our DFT code, r²SCAN single point, 7 runs (60 atoms, 1 k-point): from 22 s to 2.4 min (spin-polarised) on 4 vCPUs (Intel Xeon), summing to 9.6 min.", "Our DFT code, r²SCAN single point with band energies (15 atoms, 4×4×4 k-mesh, bands at 14 k-points): 20 s on 4 vCPUs (Intel Xeon).", "Its runs, timed or not, include those on the perfect crystal, and any on an element, but not those behind its hull of competing phases."]}}